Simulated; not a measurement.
{"formula": "La3In4", "space_group": "Cmcm", "property": "Bader charges", "method": {"name": "r²SCAN, with Bader's analysis of the density", "program": "our DFT code", "known_error": "In our tests on over 100 crystals, our DFT code's and VASP's mean charges of an element differed by 0.01 e in the median, and by about 0.3 e at most, in perchlorates, where our DFT code's match a calculation with all the electrons."}, "notes": ["Sites are numbered by element in the order of the structure's list, and are given only where an element's atoms differ by 0.05 e or more.", "A Bader charge is not an oxidation state: in a salt it's usually smaller, and in an alloy it also counts how the atoms share the space.", "Our own script averages the atoms' charges, and gives any maximum of the density on a bond between two like atoms of a non-metal or metalloid to those atoms.", "Electrons between the atoms, as in an electride, count as an atom's unless the density has a maximum there."], "values": {"mean_charges_e": {"La": 1.31, "In": -0.98}, "charges_of_unlike_sites_e": {"In1": -0.71, "In2": -1.23, "In3": -1.0}, "mean_basin_volumes_Å3": {"La": 27.4, "In": 33.7}}, "structure": {"cell": {"a": 4.703, "b": 11.934, "c": 15.477}, "sites": [["La", "4c", 0, 0.0036, 0.25], ["La", "8f", 0, 0.2914, 0.0997], ["In", "4a", 0, 0, 0], ["In", "4c", 0, 0.7299, 0.25], ["In", "8f", 0, 0.4202, 0.602]], "relaxed_in": "r²SCAN", "starting_structure": "a calculated one from the Alexandria database"}, "ground_state": {"method": "r²SCAN", "program": "our DFT code", "energy_above_hull_meV_per_atom": 66, "magnetic_order": "none"}, "run_times": {"this_property": ["Our DFT code, r²SCAN single point with Bader charges (14 atoms, 288 k-points): 31 s on 16 vCPUs (Intel Xeon)."]}}